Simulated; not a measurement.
{"property": "capture of carriers at a defect's level", "host": "Hf₀.₅Zr₀.₅O₂ in hafnia's polar orthorhombic form, with Hf and Zr in alternate (001) planes", "formula": "HfZrO4", "space_group": "Pc", "defect": "Ga on a site of Hf", "symbol": "Ga_Hf", "level": "(+1/0)", "method": "Every value is calculated by DFT, and not measured, in our plane-wave PAW DFT code. Each is under its method's name: the screened hybrid HSE06; DD-r²SCAN, which is r²SCAN with a share of 1/ε∞ = 0.205 of unscreened exact exchange; the middle-range hybrid HISS; or plain r²SCAN, whose gap is too narrow. The cell has 144 sites, on r²SCAN's lattice, with one mean-value k-point and smooth cutoffs centred on 510 eV (HSE06 and HISS) and 540 eV (DD-r²SCAN and r²SCAN). Each charge's start came from a search of many sites, shapes and spins in r²SCAN and HSE06, on an earlier build. HSE06 relaxed those starts. To find two states that a downhill path joins, one charge's structure is then given the other charge and relaxed. Each method relaxed both states at those spins, and followed each along the line through the minima, with closed shells kept unpolarised. Lower electronic states were searched for at both minima's structures, and not at the other points. The points take a looser SCF tolerance than the default, which moved a test's energy by under 0.2 meV. Where the carrier leaves its orbital on the defect, the difference of the two curves is extended as a straight line. Levels have Kumagai and Oba's correction (Phys. Rev. B 89, 195205), and count from that method's own band edges. The ions beyond the cell are added, as a second vibration that a point charge displaces, to the relaxation energies, Huang–Rhys factors, light, barriers and cross-sections. Cross-sections follow Alkauskas, Yan and Van de Walle (Phys. Rev. B 90, 075202), on each method's anharmonic curves. All take HSE06's electron–phonon coupling with the bands within 26 meV of the edge, uncorrected for the cell's charge, and a point charge's Sommerfeld factor at HSE06's harmonic mean mass. That analysis is by our own code. There is no spin–orbit coupling, dispersion term, vibrational entropy or narrowing of the gap by vibrations.", "lab_check": {"result": "This kind missed most of the marks that were set before it was compared with measurements. Only its levels passed. The figures are HSE06's, mostly for Si, Ge and GaN, and no gate oxide or silicon nitride was checked.", "levels": "Passed in HSE06 and DD-r²SCAN, and missed in the other two. 55 of 57 were found, and missed by 0.13 eV on average (10% of the gap), and by up to 0.67. DD-r²SCAN's missed by 0.13, HISS's by 0.18 and r²SCAN's by 0.28. Differences within a host missed by 0.14 eV, which is 90% of their mean size, though those over 0.2 eV had the right sign in 93% of pairs. The only three in oxides (Ga₂O₃ and ZnO) were all about 0.4 eV too shallow (34 to 71% of their depth). HSE06's gaps of GaN and AlN are 8% too narrow, and the other hybrids' 5 to 16% too wide. Oxides' gaps may be further off.", "relaxation_energies": "Missed. 20 were too large by 0.17 eV on average (53% of the measured mean), as an offset and not a factor, and the other hybrids' were larger still. In GaN about 0.07 eV of that comes from how the measured ones are defined. Changes within a host were good to 28%, and those over 0.1 eV had the right sign in 96% of pairs. Ten phonon energies were 37% too low, largely as they leave out the ions beyond the cell.", "light": "Missed. All 16 energies were too low, by 0.45 eV on average (17%; DD-r²SCAN's missed by 12% and HISS's by 11%) and by up to 1.3 in ZnO, though changes over 0.2 eV within a host all had the right sign. Ten widths in GaN were within 11% on average, but their order was unreliable.", "cross_sections": "Missed badly. 30 of 44 got a value. The 16 that release under three times their relaxation energy were off by a median factor of 10, and by up to 10⁵. The other 14 were off by a median factor of about 6,000, and by up to 10¹⁰ or more, nearly all too low, as were all 7 at attractive centres.", "barriers": "Missed. The cross-sections' own had a value for only 11, which missed by 0.02 eV on average, or as much as their size. Of the 16 classical barriers on the curves, 8 were under 0.1 eV, and the rest were 0.12 to 2.3 eV. So a high barrier or a small cross-section here doesn't show that the real capture is slow."}, "known_error": "A random sample, of 69 levels of 25 defects, was repeated in HSE06 in a cell about twice as large, at one k-point. In gaps over 2 eV the levels moved by 0.3% of the gap on average, the relaxation energies by 1.5% of their mean and the barriers by 5% of theirs. In narrower gaps those were 1.3%, 7% and 27%, the last mostly in a few cases. Cross-sections typically moved under twofold, but at worst by over 10⁵ (in Ge). By the later, fuller set of those repeats, about one in nine distances between the minima, and one in seven Huang–Rhys factors, moved by 10% or more. Searching 26 crossings in all coordinates changed their barriers by about 20% of their mean, and lowered 5 by over 0.1 eV. In a small cell, VASP's HSE06 repeated 172 sums of the two relaxation energies to 0.3% of their mean in the wider gaps, and to 0.5% in the narrower. In one more it ended in another electronic state, and was 55% higher. A barrier that rests on an extended curve is rough. Searching 61 defects again, with three times the random moves, found a lower state at 7 of their 183 stable charges (4%).", "definitions": "Q is the mass-weighted distance along the straight line from the higher charge's minimum (x = 0) to the lower's (x = 1). A charge's relaxation energy is its energy at the other's structure above its own minimum. Its phonon energy is from the cell's curvature along Q about that minimum, and its Huang–Rhys factor counts the phonons in its relaxation. A barrier on the curves is the least classical energy at which the two states meet, with the carrier at its band's edge. Tunnelling or a crossing off the line can make a real activation energy far lower, and a repulsive centre's field adds to it. Marcus's is (released − λ)²/4λ, for the mean relaxation energy λ, where the two are within twofold. A capture is inverted if it releases more than the final charge's relaxation energy. Light's energies are vertical ones, between the level and that band's edge. They're given where they lie in the gap and both charges keep the carrier on the defect, and don't show that it glows. A width is at half height, for a Gaussian. It takes one vibration along the line for all those in the cell, and so is narrower than they would give wherever soft and stiff ones both take part. A cross-section is for direct capture by many phonons alone, into one final structure, and is the coefficient over √(3kT/m), with the density-of-states mass. It leaves out capture through excited or hydrogen-like states, other vibrations, Auger capture and light, so a real one can be far larger. The carrier is taken to be in its band, though many oxides trap holes by themselves. A host's atom between the sites, with an empty site beside it, has sometimes just swung aside by about 1 Å, with its bonds whole. A small v is a vacancy.", "notes_with_values_in_HSE06_unless_they_name_another_method": ["In this host HSE06 traps a hole with no defect, about 0.35 eV from its band's edge. So a defect binds one only by as much as its level is deeper than that.", "Some of these results are doubtful; see the notes after them."], "band_gap_eV": {"HSE06": 5.62, "DD-r²SCAN": 6.33, "HISS": 6.49, "r²SCAN": 4.47}, "level_above_valence_band_eV": {"HSE06": 0.47, "DD-r²SCAN": 0.88, "HISS": 0.97, "r²SCAN": -0.11}, "distance_between_the_minima_u½Å": {"HSE06": 3.16, "DD-r²SCAN": 3.29, "HISS": 3.42, "r²SCAN": 2.04}, "longest_move_of_an_atom_Å": {"HSE06": 0.16, "DD-r²SCAN": 0.16, "HISS": 0.17, "r²SCAN": 0.09}, "part_of_each_relaxation_energy_from_ions_beyond_the_cell_eV": 0.29, "states": [{"charge": 1, "net_spin_μB": 2, "structure_in_HSE06": "One Ga lies on a 7-fold site of Hf, with 6 O at 1.98 to 2.05 Å.", "relaxation_is_a_rough_one_from_an_extended_curve_in": "HSE06, DD-r²SCAN and r²SCAN", "relaxation_energy_eV": {"HSE06": 0.95, "DD-r²SCAN": 1.12, "HISS": 1.29, "r²SCAN": 0.57}, "phonon_energy_meV": {"HSE06": 26, "DD-r²SCAN": 27, "HISS": 28, "r²SCAN": 18}, "Huang_Rhys_factor": {"HSE06": 29.0, "DD-r²SCAN": 35.0, "HISS": 40.0, "r²SCAN": 19.0}}, {"charge": 0, "net_spin_μB": 1, "structure_in_HSE06": "One Ga lies on a 7-fold site of Hf, with 6 O at 1.98 to 2.05 Å.", "relaxation_energy_eV": {"HSE06": 1.25, "DD-r²SCAN": 1.32, "HISS": 1.43, "r²SCAN": 0.71}, "phonon_energy_meV": {"HSE06": 29, "DD-r²SCAN": 29, "HISS": 30, "r²SCAN": 30}, "Huang_Rhys_factor": {"HSE06": 36.0, "DD-r²SCAN": 39.0, "HISS": 42.0, "r²SCAN": 18.0}}], "electron_capture": {"reaction": "Ga_Hf(+1) + e⁻ → Ga_Hf(0)", "centre": "attractive", "energy_released_eV": {"HSE06": 5.15, "DD-r²SCAN": 5.46, "HISS": 5.52, "r²SCAN": 4.57}, "barrier_rests_on_an_extended_curve_in": "HSE06, DD-r²SCAN, HISS and r²SCAN", "barrier_on_the_curves_eV": {"HSE06": "over 2.5", "DD-r²SCAN": "over 2.5", "HISS": "over 2.5", "r²SCAN": "over 2.5"}, "Marcus's_barrier_eV": {"HSE06": "over 2.5", "DD-r²SCAN": "over 2.5", "HISS": "over 2.5", "r²SCAN": "over 2.5"}, "emitted_light_eV": {"HSE06": 3.9, "DD-r²SCAN": 4.13, "HISS": 4.09, "r²SCAN": 3.86}, "its_width_at_0_K_eV": {"HSE06": 0.53, "DD-r²SCAN": 0.54, "HISS": 0.55, "r²SCAN": 0.46}, "doubts_on_the_cross_section": "In HSE06 the capture releases over three times its relaxation energy, where one vibration gives far too little, and other routes usually take over. An attractive centre often captures much faster through its hydrogen-like states.", "direct_multiphonon_cross_section_at_300_K_cm²": {"HSE06": "under 1e-24", "DD-r²SCAN": "under 1e-24", "HISS": "under 1e-24", "r²SCAN": "under 1e-24"}, "in_HSE06": {"coupling_eV_per_u½Å": 0.0087, "coupling_taken_at": "Ga_Hf(+1)", "Sommerfeld_factor_at_300_K": 9.2}}, "hole_capture": {"reaction": "Ga_Hf(0) + h⁺ → Ga_Hf(+1)", "centre": "neutral", "energy_released_eV": {"HSE06": 0.47, "DD-r²SCAN": 0.88, "HISS": 0.97, "r²SCAN": -0.11}, "barrier_rests_on_an_extended_curve_in": "HSE06, DD-r²SCAN and r²SCAN", "barrier_on_the_curves_eV": {"HSE06": 0.08, "DD-r²SCAN": 0.02, "HISS": 0.03}, "Marcus's_barrier_eV": {"HSE06": 0.09, "DD-r²SCAN": 0.02, "HISS": 0.03, "r²SCAN": 0.22}, "absorbed_light_that_frees_the_carrier_eV": {"HSE06": 1.72, "DD-r²SCAN": 2.2, "HISS": 2.4, "r²SCAN": 0.61}, "doubts_on_the_cross_section": "A value over 1.7e-14 cm² passes what s-wave scattering allows at 300 K, so it only shows that the capture is very fast.", "direct_multiphonon_cross_section_at_300_K_cm²": {"HSE06": 3e-15, "DD-r²SCAN": 2.8e-14, "HISS": 2e-14, "r²SCAN": 4.8e-18}, "its_range_among_the_hybrids_in_decades": 1.0, "in_HSE06": {"coupling_eV_per_u½Å": 0.037, "coupling_taken_at": "Ga_Hf(+1)", "Sommerfeld_factor_at_300_K": 1.0, "coefficient_at_300_K_cm³_per_s": 2.2e-08, "cross_section_cm²": {"150 K": 1.8e-15, "450 K": 3.9e-15}, "its_activation_energy_near_300_K_eV": 0.02}}, "agreement_between_methods": {"the_level_lies": {"in the gap's lower half": "HSE06, DD-r²SCAN and HISS", "outside the gap": "r²SCAN"}, "the_lower_barrier_on_the_curves_is": {"the hole's": "HSE06, DD-r²SCAN, HISS and r²SCAN"}, "the_electron's_capture_is": {"inverted": "HSE06, DD-r²SCAN, HISS and r²SCAN"}, "the_hole's_capture_is": {"not inverted": "HSE06, DD-r²SCAN, HISS and r²SCAN"}, "range_of_λ_among_the_hybrids_as_percent_of_its_mean": 21}, "atoms_in_HSE06": {"orbital_that_takes_the_carrier": "By Löwdin's projections at x = 0.5 and one k-point, which can make like atoms differ, it has 59% on O7 (mostly p), 10% on O10 (mostly p) and 6% on O9 (mostly p), and 9% on the half of the atoms that is furthest from the defect.", "bonds_and_near_distances_that_change_most_Å_from_+1_to_0": ["Zr1–O7 2.291 → 2.143", "Hf1–O7 2.266 → 2.146", "Hf2–O11 2.126 → 2.243", "Hf2–O7 2.134 → 2.017", "O10–Hf3 2.227 → 2.137", "Zr1–O8 2.195 → 2.284"], "columns": "atom | place at x = 0, in Å from the defect's middle | move to x = 1, in Å | moments at x = 0 and 1, in μB | Bader charges likewise", "nearest_atoms": ["Ga1 | 0.00 0.00 0.00 | 0.00 0.00 0.00 | 0.01 0.01 | 2.05 2.05", "O1 | 0.35 -1.06 1.63 | 0.00 0.00 0.00 | 0.01 0.01 | -1.35 -1.35", "O2 | -1.48 0.94 0.93 | 0.00 -0.01 0.02 | 0.01 0.00 | -1.36 -1.36", "O3 | -1.05 -1.48 -0.90 | 0.01 0.00 0.00 | 0.78 0.78 | -0.84 -0.84", "O4 | 1.48 -1.08 -0.91 | 0.00 -0.02 0.00 | 0.07 0.07 | -1.33 -1.33", "O5 | 1.11 1.30 1.10 | 0.01 0.00 0.00 | 0.00 0.00 | -1.37 -1.37", "O6 | 0.74 1.30 -1.40 | 0.05 -0.04 0.00 | 0.02 0.00 | -1.36 -1.38", "Zr1 | -0.52 2.23 -2.80 | -0.01 0.05 0.11 | 0.00 0.00 | 2.74 2.75", "Hf1 | -2.88 2.23 -0.18 | 0.07 0.08 -0.04 | 0.00 0.00 | 2.77 2.78", "O7 | -1.10 3.42 -0.93 | 0.01 -0.05 -0.01 | 0.74 0.00 | -0.88 -1.37", "O8 | 1.07 1.30 -4.00 | 0.01 0.01 0.01 | 0.00 0.00 | -1.39 -1.39", "O9 | 1.49 3.98 -0.93 | 0.06 -0.01 0.00 | 0.04 0.00 | -1.36 -1.38", "Hf2 | -0.13 5.15 -0.16 | -0.06 -0.14 -0.04 | 0.00 0.00 | 2.77 2.78", "O10 | -3.63 3.95 -0.96 | -0.10 0.02 0.01 | 0.09 0.00 | -1.34 -1.38", "O11 | 1.08 6.39 1.07 | -0.01 -0.02 -0.01 | 0.00 0.00 | -1.38 -1.39", "Hf3 | -5.44 5.01 -0.20 | -0.01 0.00 -0.01 | 0.00 0.00 | 2.78 2.78"]}, "curves_in_HSE06": {"columns": "x | Q in u½Å | the cell's energy in eV above its own minimum, of Ga_Hf(+1) | of Ga_Hf(0). Brackets mark a point that the curve leaves out, as one charge's electrons are changing their state there or before it, and a dash one that wasn't obtained.", "points": ["-1.76 | -5.56 | 2.602 | –", "-1.29 | -4.09 | 1.402 | –", "-0.85 | -2.70 | 0.604 | –", "-0.42 | -1.34 | 0.148 | (1.545)", "0.00 | 0.00 | 0.000 | 0.960", "0.25 | 0.79 | 0.049 | 0.549", "0.50 | 1.58 | 0.189 | 0.248", "0.75 | 2.37 | 0.392 | 0.063", "1.00 | 3.16 | (0.545) | 0.000", "1.37 | 4.35 | (0.690) | 0.148", "1.75 | 5.53 | – | 0.612", "2.12 | 6.70 | – | 1.414", "2.49 | 7.89 | – | 2.618"]}, "host_crystal": {"primitive_cell_Å": ["0.0000 5.0511 0.0000", "-0.0077 0.0000 5.0781", "5.2654 0.0000 -0.0080"], "supercell_matrix": [[-2, 1, -1], [1, -2, -1], [-1, -2, 1]], "nearest_image_Å": 12.5, "means_over_directions_in_r²SCAN": {"optical_permittivity": 4.88, "static_permittivity": 23.6, "mean_longitudinal_optical_phonon_meV": 83}, "masses_of_one_band_and_valley_in_HSE06": {"electron": {"density_of_states": 1.8, "harmonic_mean": 1.8}, "hole": {"density_of_states": 2.5, "harmonic_mean": 1.7}}}, "notes_on_the_results": {"notes_with_values_in_HSE06_unless_they_name_another_method": ["This Ga_Hf(+1) lies 0.09 eV above the lowest that was found at that charge, and so is metastable. The level between the two charges' lowest states is at 0.56 eV from the valence band's edge.", "The search for starts, in HSE06 or r²SCAN, met a state well under its own lowest Ga_Hf(+1), at this charge or another, in which the host had rearranged further or another defect had formed. That state wasn't taken as a start.", "The search for starts, in HSE06 or r²SCAN, met a state well under its own lowest Ga_Hf(0), at this charge or another, in which the host had rearranged further or another defect had formed. That state wasn't taken as a start.", "In r²SCAN the level lies outside the gap, so one of the two charges would give up its carrier to a band.", "With no defect, this host traps two holes in HSE06 as an O–O bond, and this level is little deeper than that, if at all. "]}, "run_times": ["HSE06 relaxation and search for lower electronic states in our DFT code, 4 runs (144 atoms): 33 to 59 s each on one H100.", "HSE06 in our DFT code: both charges' relaxations, the points of both curves, and the searches for lower electronic states (144 atoms): 256 s on one H100.", "HSE06 relaxation of the perfect supercell, and band edges in the primitive cell, in our DFT code (144 atoms): 24 s on one H200.", "HSE06 electron–phonon couplings with the band edges in our DFT code (144 atoms): 112 s on one H100.", "DD-r²SCAN in our DFT code: both charges' relaxations, the points of both curves, and the searches for lower electronic states (144 atoms): 337 s on one H100.", "DD-r²SCAN relaxation of the perfect supercell, and band edges in the primitive cell, in our DFT code (144 atoms): 24 s on one H200.", "HISS in our DFT code: both charges' relaxations, the points of both curves, and the searches for lower electronic states (144 atoms): 349 s on one H100.", "HISS relaxation of the perfect supercell, and band edges in the primitive cell, in our DFT code (144 atoms): 34 s on one H200.", "r²SCAN in our DFT code: both charges' relaxations, the points of both curves, and the searches for lower electronic states (144 atoms): 1,827 s on 32 vCPUs (AMD EPYC 9755).", "r²SCAN relaxation of the perfect supercell, and band edges in the primitive cell, in our DFT code (144 atoms): 17 s on 32 vCPUs (AMD EPYC)."]}